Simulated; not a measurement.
{"formula": "Rb2VS3", "space_group": "Cmcm", "property": "magnetic ordering temperature, exchange couplings and magnons", "method": {"name": "r²SCAN+rVV10 fit to collinear orders' energies, with a classical Monte Carlo", "program": "The DFT code and UppASD 6.0.2", "known_error": "On insulators in our tests, it came within a quarter of the measured ordering temperature for 8 of 17, and was mostly too high."}, "notes": ["These values belong to the calculated collinear order, which may well not be the real one, and another order would have others.", "The couplings are from the energies of collinear orders, with the relaxed crystal held. 13 runs were made, in cells of up to 24 atoms. The k-meshes have 30 to 72 points.", "The Curie–Weiss temperature is much rougher than an ordering temperature, and can have the wrong sign where couplings compete.", "A coupling's neighbours are the number of such pairs that an atom of its first site has, on average.", "With the same couplings, quantum spins S would have mean-field and Curie–Weiss temperatures (S + 1)/S times as large as these classical ones.", "The remaining notes are on the crystal's structure and ground state.", "Without a U, the gap in r²SCAN+rVV10 of a compound with moments on an open d shell can be several times too narrow.", "r²SCAN+rVV10 can choose the wrong magnetic order, or give one to a crystal that really has none."], "caution": "Some of these results are doubtful; see the notes after them.", "structure": {"cell": {"a": 11.677, "b": 8.681, "c": 6.443}, "sites": [["Rb", "8g", 0.157, 0.1673, 0.25], ["V", "4c", 0, 0.5878, 0.25], ["S", "4c", 0, 0.837, 0.25], ["S", "8e", 0.3691, 0, 0]], "relaxed_in": "r²SCAN+rVV10", "starting_structure": "a calculated one from the Alexandria database"}, "values": {"curie_temperature_K": null, "mean_field_temperature_K": 202, "curie_weiss_temperature_K": 202, "model_keeps_the_order": true, "magnon_bandwidth_meV": 207, "spin_wave_stiffness_meV_Å2": 28, "exchange_stiffness_pJ_per_m": 0.07, "mean_spins_with_what_they_induce_μB": {"V": 1.0}, "chief_couplings": [{"pair": "V–V", "distance_Å": 3.56, "neighbours": 2, "J_meV": 25.7}, {"pair": "V–V", "distance_Å": 6.44, "neighbours": 2, "J_meV": 0.23}, {"pair": "V–V", "distance_Å": 7.28, "neighbours": 4, "J_meV": 0.06}]}, "ground_state": {"method": "r²SCAN+rVV10", "program": "dft", "energy_above_hull_meV_per_atom": 27, "magnetic_order": "ferromagnetic", "kind_of_order_is_decided_in_this_method": false}, "notes_on_the_results": {"notes": ["They are fitted to E = −Σ J e·e over pairs of unit vectors, so a positive J favours parallel spins. There are 4 couplings, out to 7.3 Å, which take in those of longer bonds. Of the couplings, 1 is too small to tell from none, and taken as none. The fit misses the energies by 0.05 meV per spin, where those energies span 52 meV per spin.", "All of one atom's couplings add up to: V +52.2 meV.", "In the model this order is stable against every small turn, so no spiral, canting or other order lies lower.", "In a classical Monte Carlo (UppASD) it orders at 20 K, against 202 K in mean field. Its couplings of over a twentieth of the strongest join the spins only into chains. The Monte Carlo's figure then rests on what little holds the order together, and on the shape of the sample that was simulated, so it isn't given as a value. Whether and where the real crystal orders would also depend on quantum fluctuations and on the anisotropy, which is left out.", "The magnons are from linear spin-wave theory without anisotropy. Their stiffness is the geometric mean of three principal values that run from 4.8 to 550 meV Å².", "The remaining notes are on the crystal's structure and ground state.", "Another structure of this formula, one built by analogy with a form of Rb₂VSe₃, in space group P-1, lies 24 meV per atom below the crystal.", "The magnetic order is undecided, since the lowest states are too close to rank with confidence."]}, "run_times": {"this_property": ["r²SCAN+rVV10 single point, 2 runs (12 atoms, 72 k-points, spin-polarised): 31 to 46 s each on 4 vCPUs (Intel Xeon).", "r²SCAN+rVV10 single point, 11 runs (24 atoms, spin-polarised): from 10 s (36 k-points) to 30 s (32 k-points) on 16 vCPUs, summing to 3.2 min.", "UppASD, classical Heisenberg Monte Carlo temperature scan with the model's ground state and spin waves (2 spins and 8 couplings per cell, supercells of some thousands of spins): 26 s on 16 vCPUs (AMD EPYC).", "Together these used 63 vCPU-minutes."]}}